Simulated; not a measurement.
{"formula": "CoMnAlO4", "space_group": "P4_122", "property": "Bader charges", "method": {"name": "r²SCAN+U (U = 2.3 eV on Co and 1.7 eV on Mn), with Bader's analysis of the density", "program": "our DFT code", "known_error": "In our tests on over 100 crystals, our DFT code's and VASP's mean charges of an element differed by 0.01 e in the median, and by about 0.3 e at most, in perchlorates, where our DFT code's match a calculation with all the electrons."}, "notes": ["Sites are numbered by element in the order of the structure's list, and are given only where an element's atoms differ by 0.05 e or more.", "A Bader charge is not an oxidation state: in a salt it's usually smaller, and in an alloy it also counts how the atoms share the space.", "Our own script averages the atoms' charges, and gives any maximum of the density on a bond between two like atoms of a non-metal or metalloid to those atoms.", "The remaining notes are on the crystal's structure and ground state.", "In our tests on oxides, the gap in r²SCAN with a U missed measured ones by 0.5 eV on average, and was about as often too wide as too narrow.", "r²SCAN+U can choose the wrong magnetic order, or give one to a crystal that really has none."], "structure": {"cell": {"a": 5.792, "c": 8.208}, "sites": [["Co", "4a", 0, 0.2539, 0], ["Mn", "4c", 0.2453, 0.2453, 0.375], ["Al", "4b", 0.5, 0.2532, 0], ["O", "8d", 0.0365, 0.2535, 0.7654], ["O", "8d", 0.254, 0.4727, 0.9829]], "relaxed_in": "r²SCAN+U (U = 2.3 eV on Co and 1.7 eV on Mn)", "starting_structure": "a calculated one from the Open Quantum Materials Database"}, "values": {"mean_charges_e": {"Co": 1.5, "Mn": 1.51, "Al": 2.58, "O": -1.4}, "charges_of_unlike_sites_e": {"O1": -1.31, "O2": -1.48}, "mean_basin_volumes_Å3": {"Co": 7.5, "Mn": 11.2, "Al": 3.2, "O": 11.7}}, "ground_state": {"method": "r²SCAN+U", "program": "our DFT code", "energy_above_hull_meV_per_atom": 68, "magnetic_order": "antiferromagnetic"}, "run_times": {"this_property": ["Our DFT code, r²SCAN+U single point with Bader charges (56 atoms, 96 k-points, spin-polarised): 19 min on 16 vCPUs (AMD EPYC)."]}}